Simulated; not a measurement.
{"formula": "Pu2OBr8", "space_group": "Immm", "property": "electric field gradients and quadrupole couplings", "method": {"name": "r²SCAN+rVV10", "program": "dft", "known_error": "In our tests on 74 crystals, none a known magnet or with a U, 83 quadrupole couplings lay typically 10% from the measured ones, but small ones can be far off, and in four salts with nearly degenerate d orbitals Fe's Mössbauer splittings were mostly 1.6 to 3 times too large."}, "notes": ["The gradients are for atoms at rest. Vzz is the tensor's principal value of largest size. A coupling is the size of eQVzz/h, for the isotope's tabulated quadrupole moment Q (Stone, IAEA, INDC(NDS)-0833, 2021). A site's number counts its element's sites in the structure's order.", "Spin–orbit coupling is left out, which can move the gradients at and beside Pu. In our tests it moved some heavy elements' by next to nothing, and Bi's in Bi₂Se₃ by over half.", "The gradients are those of the magnetic state, whose order, uneven filling of the orbitals or slight distortion can give a site a gradient or an asymmetry that the structure's symmetry forbids. Where it makes a site's atoms differ, the largest is given. An NQR line leaves out the hyperfine field of that order, which would split it.", "The remaining notes are on the crystal's structure and ground state.", "A partly filled 5f shell has several states in r²SCAN, and a calculation can end in one that is up to 0.1 eV per atom above the lowest, with another gap and another ranking of the magnetic orders.", "r²SCAN puts the filled 5f levels of plutonium too high and the empty ones too low, so the real gap may be much wider than r²SCAN's, as it was by 1.5 to 2 eV in our tests of three dioxides.", "r²SCAN+rVV10 can choose the wrong magnetic order, or give one to a crystal that really has none."], "caution": "The crystal's structure or ground state is in some doubt; see the notes after the results.", "structure": {"cell": {"a": 5.621, "b": 10.431, "c": 13.416}, "sites": [["Pu", "4i", 0, 0, 0.1509], ["O", "2a", 0, 0, 0], ["Br", "4i", 0, 0, 0.3481], ["Br", "4j", 0.5, 0, 0.1408], ["Br", "8l", 0, 0.2517, 0.1463]], "relaxed_in": "r²SCAN+rVV10", "starting_structure": "a calculated one from the Alexandria database"}, "values": {"sites": {"Pu": {"Vzz_1e21_V_per_m2": null}, "O": {"Vzz_1e21_V_per_m2": 3.58, "asymmetry": 0.54, "isotope": "17O", "quadrupole_coupling_size_MHz": 2.21, "highest_NQR_line_MHz": 0.632}, "Br1": {"Vzz_1e21_V_per_m2": 17.4, "asymmetry": 0.45, "Vzz_axis": "towards a neighbouring Pu", "isotope": "79Br", "quadrupole_coupling_size_MHz": 130, "highest_NQR_line_MHz": 67.1}, "Br2": {"Vzz_1e21_V_per_m2": 24.6, "asymmetry": 0.03, "Vzz_axis": "along a (towards a neighbouring Pu)", "isotope": "79Br", "quadrupole_coupling_size_MHz": 184, "highest_NQR_line_MHz": 91.9}, "Br3": {"Vzz_1e21_V_per_m2": 20.4, "asymmetry": 0.62, "Vzz_axis": "towards a neighbouring Pu", "isotope": "79Br", "quadrupole_coupling_size_MHz": 152, "highest_NQR_line_MHz": 80.8}}}, "ground_state": {"method": "r²SCAN+rVV10", "program": "dft", "energy_above_hull_meV_per_atom": 201, "magnetic_order": "antiferromagnetic"}, "notes_on_the_results": {"notes": ["In 10²¹ V/m², Vzz comes out as +37.1 (asymmetry 0.65) at Pu. That isn't given as a value, since the f shell may be partly filled, and this calculation can't be relied on for which of its orbitals are filled.", "By Löwdin's projections, Br1's p orbital along the axis of Vzz holds 1.60 electrons, and the two across it 1.76 each on average; Br2's p orbital along the axis of Vzz holds 1.60 electrons, and the two across it 1.81 each on average; Br3's p orbital along the axis of Vzz holds 1.58 electrons, and the two across it 1.76 each on average. These counts move charge from anions to cations, so they compare only between sites with like neighbours, and to about 0.03 electron. In our tests such counts followed large changes of a gradient, but not always those of about 10%.", "The remaining notes are on the crystal's structure and ground state.", "The crystal's relaxation moved far from the starting structure.", "The ground state's moments on plutonium are the spins alone, without the orbital moments that spin–orbit coupling brings. The real moments on plutonium, and their order, may be quite different, or they may vanish.", "In its magnetic order, a distortion strains the crystal by up to 0.4% and shifts atoms by up to 0.05 Å, which is averaged out in the structure that is given."]}, "run_times": {"this_property": ["r²SCAN+rVV10 single point with electric field gradients (22 atoms, 80 k-points, spin-polarised): 5.2 min on 16 vCPUs (Intel Xeon).", "r²SCAN+rVV10 single point (22 atoms, 80 k-points, spin-polarised): 7.2 min on 16 vCPUs (Intel Xeon).", "Together these used 3.3 vCPU-hours."]}}